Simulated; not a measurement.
{"formula": "HfZr2Sb3", "space_group": "Cmcm", "property": "Mössbauer parameters", "of": {"nucleus": "121Sb"}, "method": {"name": "r²SCAN", "program": "dft", "known_error": "In our tests its isomer shifts missed 16 measured ones by 0.5 mm/s on average, and its quadrupole couplings missed 83 measured ones of various elements, three of them Sb's, by 10% in the median."}, "notes": ["The parameters are for atoms at rest. Velocities are for the γ ray of 37.13 keV. The coupling is eQVzz, for the ground level's tabulated quadrupole moment Q of −543 mb (Stone, IAEA, INDC(NDS)-0833, 2021). A site's number counts its element's sites in the structure's order.", "The hyperfine field rests on the calculated magnetic order, leaves out its orbital and dipolar parts, and isn't given as a value. At Sb in Pd₂MnSb it was 15% too large (Phys. Rev. C 13, OSTI 7362589).", "The isomer shift is against InSb, from the density at the nucleus by a straight line that is fitted to the measured shifts of 16 sites. In our tests that line put InSb itself at +0.47 mm/s, and not at zero. How well it ranks similar crystals hasn't been tested.", "Spin–orbit coupling is left out, which can move the gradients at and beside Hf and Sb. In our tests it moved some heavy elements' by next to nothing, and Bi's in Bi₂Se₃ by over half.", "The gradients are those of the magnetic state, whose order, uneven filling of the orbitals or slight distortion can give a site a gradient or an asymmetry that the structure's symmetry forbids."], "caution": "The crystal's structure or ground state is in some doubt; see the notes after the results.", "structure": {"cell": {"a": 3.832, "b": 10.459, "c": 14.059}, "sites": [["Hf", "4c", 0, 0.1197, 0.25], ["Zr", "8f", 0, 0.4282, 0.1079], ["Sb", "4c", 0, 0.83, 0.25], ["Sb", "8f", 0, 0.1415, 0.0497]], "relaxed_in": "r²SCAN", "starting_structure": "a calculated one, made by putting other elements into a structure from the Materials Project or the Crystallography Open Database and relaxing it with the learned potential PET-OMat"}, "values": {"sites": {"Sb1": {"isomer_shift_mm_per_s": 1.76, "quadrupole_coupling_mm_per_s": 0.94, "Vzz_1e21_V_per_m2": -2.13, "asymmetry": 0.07, "Vzz_axis": "along a", "contact_hyperfine_field_T": null}, "Sb2": {"isomer_shift_mm_per_s": 0.79, "quadrupole_coupling_mm_per_s": 5.94, "Vzz_1e21_V_per_m2": -13.6, "asymmetry": 0.61, "Vzz_axis": "at 19° to its shortest bond (to Hf)", "contact_hyperfine_field_T": null}}, "mean_isomer_shift_mm_per_s": 1.11}, "ground_state": {"method": "r²SCAN", "program": "dft", "energy_above_hull_meV_per_atom": 0, "magnetic_order": "ferromagnetic", "kind_of_order_is_decided_in_this_method": false}, "notes_on_the_results": {"notes": ["At Sb1 the calculation gives a contact hyperfine field of −0.6 T, counted as positive along the crystal's net spin moment.", "At Sb2 the calculation gives a contact hyperfine field of −1.7 T, counted as positive along the crystal's net spin moment.", "By Löwdin's projections, Sb1's valence shell holds 1.49 s and 3.74 p electrons, of which the p orbital along the axis of Vzz holds 1.24 electrons, and the two across it 1.25 each on average; Sb2's valence shell holds 1.57 s and 3.59 p electrons, of which the p orbital along the axis of Vzz holds 1.28 electrons, and the two across it 1.16 each on average. These counts move charge from anions to cations, so they compare only between sites with like neighbours, and to about 0.03 electron. In our tests an imbalance of under 0.2 electron followed the gradient poorly. In a few test crystals an s electron was worth about −19 mm/s of shift, and a p electron +1.", "The remaining notes are on the crystal's structure and ground state.", "The magnetic order is undecided, since the lowest states are too close to rank with confidence. DFT often gives a metal weak moments that the real one lacks, so this one's may not be real."]}, "run_times": {"this_property": ["r²SCAN single point with electric field gradients, 2 runs (12 atoms, spin-polarised): 82 s (450 k-points) and 2.1 min (648 k-points) on 16 vCPUs (AMD EPYC).", "r²SCAN single point (12 atoms, 450 k-points, spin-polarised): 2.0 min on 16 vCPUs (AMD EPYC).", "Together these used 88 vCPU-minutes."]}}